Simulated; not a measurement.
{"formula": "WRu3", "space_group": "P6_3/mmc", "property": "shifts of the vibrations at Γ with pressure", "method": {"name": "harmonic modes at Γ, from force constants by perturbation theory in r²SCAN, in cells with 2% less and more volume, with the shape and atoms relaxed", "program": "The DFT code, with our own scripts for the modes and their slopes", "known_error": "In our only test on a metal, Sb, the slope was nearly twice the measured one, while in 14 insulators without moments, half of 62 measured slopes, all under 10 cm⁻¹ per GPa, were met within 0.4."}, "notes": ["A Grüneisen parameter is −d ln ν/d ln V, and a slope is that times the frequency over the bulk modulus, both at zero pressure and 0 K.", "In our tests, two codes' Grüneisen parameters differed by up to 0.15 for lines above 170 cm⁻¹, and mostly by up to 0.4 for those from 90 to 150, and none under 90 was compared. For a line near 90 cm⁻¹ that pressure softens fast, they were −5.9 and −4.4.", "In our tests on 20 non-magnetic metals in r²SCAN, 1.5 times the k-points along each axis changed the highest line's Grüneisen parameter by 3% or less in 18, and by 10 and 14% in the other two.", "The k-points can move a metal's low modes far: in our tests a denser mesh raised one by half in one metal, and made a large imaginary one real in another.", "The values leave out spin–orbit coupling."], "caution": "Some of these results are doubtful; see the notes after them.", "structure": {"cell": {"a": 5.468, "c": 4.338}, "sites": [["W", "2c", "1/3", "2/3", 0.25], ["Ru", "6h", 0.8333, 0.6666, 0.25]], "relaxed_in": "r²SCAN", "starting_structure": "a calculated one from the Materials Project"}, "values": {"highest_mode_slope_cm-1_per_GPa": 1.9, "highest_mode_gruneisen_parameter": 2.48, "least_gruneisen_parameter_of_modes_from_50_cm-1": 1.9, "modes": [{"frequency_cm-1": 86, "symmetry": "B1g", "allowed_in": "neither Raman nor infrared", "gruneisen_parameter": 5.8, "slope_cm-1_per_GPa": 1.5, "kinetic_energy_and_motion": "W 100%"}, {"frequency_cm-1": 97, "symmetry": "E2g", "allowed_in": "Raman", "gruneisen_parameter": 2.6, "slope_cm-1_per_GPa": 0.8, "kinetic_energy_and_motion": "W 85%"}, {"frequency_cm-1": 133, "symmetry": "A2g", "allowed_in": "neither Raman nor infrared", "gruneisen_parameter": 2.4, "slope_cm-1_per_GPa": 0.9, "kinetic_energy_and_motion": "Ru 100%"}, {"frequency_cm-1": 147, "symmetry": "E1u", "allowed_in": "infrared", "gruneisen_parameter": 3.4, "slope_cm-1_per_GPa": 1.5, "kinetic_energy_and_motion": "W 62%, Ru 38%"}, {"frequency_cm-1": 153, "symmetry": "E1g", "allowed_in": "Raman", "gruneisen_parameter": 2.0, "slope_cm-1_per_GPa": 0.9, "kinetic_energy_and_motion": "Ru 100%"}, {"frequency_cm-1": 155, "symmetry": "E2g", "allowed_in": "Raman", "gruneisen_parameter": 1.9, "slope_cm-1_per_GPa": 0.9, "kinetic_energy_and_motion": "Ru 98%"}, {"frequency_cm-1": 165, "symmetry": "A2u", "allowed_in": "infrared", "gruneisen_parameter": 2.5, "slope_cm-1_per_GPa": 1.2, "kinetic_energy_and_motion": "W 62%, Ru 38%"}, {"frequency_cm-1": 170, "symmetry": "B1u", "allowed_in": "neither Raman nor infrared", "gruneisen_parameter": 2.83, "slope_cm-1_per_GPa": 1.4, "kinetic_energy_and_motion": "Ru 100%"}, {"frequency_cm-1": 180, "symmetry": "E2g", "allowed_in": "Raman", "gruneisen_parameter": 3.63, "slope_cm-1_per_GPa": 2.0, "kinetic_energy_and_motion": "Ru 87%"}, {"frequency_cm-1": 201, "symmetry": "E2u", "allowed_in": "neither Raman nor infrared", "gruneisen_parameter": 2.54, "slope_cm-1_per_GPa": 1.5, "kinetic_energy_and_motion": "Ru 100%"}, {"frequency_cm-1": 217, "symmetry": "E1u", "allowed_in": "infrared", "gruneisen_parameter": 2.24, "slope_cm-1_per_GPa": 1.5, "kinetic_energy_and_motion": "Ru 100%"}, {"frequency_cm-1": 225, "symmetry": "B2u", "allowed_in": "neither Raman nor infrared", "gruneisen_parameter": 2.59, "slope_cm-1_per_GPa": 1.8, "kinetic_energy_and_motion": "Ru 100%"}, {"frequency_cm-1": 229, "symmetry": "B1g", "allowed_in": "neither Raman nor infrared", "gruneisen_parameter": 2.9, "slope_cm-1_per_GPa": 2.0, "kinetic_energy_and_motion": "Ru 100%"}, {"frequency_cm-1": 250, "symmetry": "A1g", "allowed_in": "Raman", "gruneisen_parameter": 2.48, "slope_cm-1_per_GPa": 1.9, "kinetic_energy_and_motion": "Ru 100%"}], "bulk_modulus_GPa": 333, "percent_change_of_axes_for_1_percent_of_volume": {"a": 0.35, "c": 0.3}}, "ground_state": {"method": "r²SCAN", "program": "dft", "energy_above_hull_meV_per_atom": 0, "magnetic_order": "none"}, "notes_on_the_results": {"notes": ["If it's really a metal, free electrons largely hide the infrared lines.", "A separate calculation of its harmonic spectrum, by frozen waves, found no imaginary mode at its own wavevectors."]}, "run_times": {"this_property": ["r²SCAN relaxation in a fixed cell, 5 runs (8 atoms, 972 k-points): from 6 s (1 step) to 10 s (3 steps) on 16 vCPUs (AMD EPYC), summing to 42 s.", "r²SCAN DFPT Γ-point phonons with their ground state, 3 runs (8 atoms, 972 k-points): 5.6 to 7.0 min each on 16 vCPUs (AMD EPYC), summing to 18 min.", "Together these used 5.1 vCPU-hours."]}}